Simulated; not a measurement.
{"formula": "MoSe2", "space_group": "P6_3/mmc", "property": "a dopant's or impurity's charge states, levels and formation energy", "of": {"defect": "interstitial P"}, "series": ["Guests between the atoms in MoSe2 (P6_3/mmc)", "P between the atoms in different crystals"], "results": {"r²SCAN+rVV10": {"method": {"name": "r²SCAN+rVV10 supercell at one k-point, searched from several starting structures in PBEsol, corrected for its size, and set against HSE06's band edges, with the energies of the states that are stable or nearly so from a larger supercell of 114 atoms at four k-points", "program": "VASP 6.6.1 for the supercells and the alignment of the band edges, and our DFT code for the host's permittivities, gap in HSE06 and competing phases, with our own scripts for the search, the relaxations and the size correction", "known_error": "As it's run here, against 10 measured levels of interstitials (all in Si or Ge), this method was 0.08 eV off on average, or 7% of the gap (18% at worst), where guessing mid-gap is 27% off. Any that it didn't find in the gap (2) count as at its edge. That passed our mark. The tests of the method as it's run here weren't blind: the calculation, and our rules for which values count, were refined after results on those cases had been seen, though nothing was fitted to them. Formation energies were checked only for 8 interstitial 3d metals in Si, and were 0.43 eV (16%) from measured ones on average, and mostly too low.", "formation_energies": "They are VASP's, all lowered by 0.01 eV, which is our DFT code's difference from it on single points at a charge of −1, each with its own elements. That is because VASP's PAW files here are lighter."}, "values": {"host_band_gap_in_HSE06_eV": 1.39, "stable_charges": [-1], "further_charges_may_be_stable": true, "transition_levels": [], "formation_energy_with_fermi_level_at_valence_band_top_eV": {"-1": 3.19}, "formation_energy_with_fermi_level_in_mid_gap_eV": 2.49, "growth_for_these_energies": {"favours_the_defect": "most", "chemical_potentials_from_elements_at_0_K_eV": {"P": -0.01}, "in_equilibrium_with": ["solid PSe from the Materials Project", "solid MoP₄ from the Materials Project"]}}, "bader_charges": {"method": "Bader's partition of r²SCAN+rVV10's density in our DFT code, on VASP's structures and spins, in units of e. They are usually much smaller than formal charges.", "by_the_cell's_charge": {"+1": {"guest": -0.24, "nearest_neighbours": [{"element": "Mo", "count": 3, "mean_charge": 1.04, "in_the_perfect_crystal": 1.07}, {"element": "Se", "count": 1, "mean_charge": -0.13, "in_the_perfect_crystal": -0.53}]}, "−1": {"guest": -0.23, "nearest_neighbours": [{"element": "Mo", "count": 3, "mean_charge": 1.02, "in_the_perfect_crystal": 1.07}, {"element": "Se", "count": 1, "mean_charge": -0.45, "in_the_perfect_crystal": -0.53}]}}}, "second_code": {"method": "Our DFT code repeated the stable states in r²SCAN+rVV10 as single points on VASP's structures and spins, with its own PAW files and its own energies of the elements. It then searched each for a lower electronic state, with the spin free and the atoms held. The structures, the band edges, any change in a larger supercell and any hydrogen-like estimate are taken from the first calculation, so those aren't checked.", "formation_energy_from_the_elements_in_mid_gap": {"VASP_eV": 2.49, "dft_eV": 2.48, "difference_as_percent": -0.4}, "search_by_charge": {"+1": "It found no state more than 0.05 eV lower.", "−1": "It found no state more than 0.05 eV lower."}}}, "HSE06": {"method": {"name": "HSE06 supercell at one k-point, with the atoms relaxed from where r²SCAN+rVV10 left them after a search in PBEsol, and corrected for its size, with r²SCAN+rVV10's changes of energy in a larger supercell of 114 atoms at four k-points", "program": "Our DFT code, after the semilocal runs in VASP 6.6.1, with our own scripts for the search, the relaxations and the size correction", "known_error": "As it's run here, against 9 measured levels of interstitials (all in Si or Ge), this method was 0.13 eV off on average, or 12% of the gap (28% at worst), where guessing mid-gap is 26% off. Any that it didn't find in the gap (2) count as at its edge. That missed our pass mark, since it lacked over a fifth of the levels. It gave no value for 1 more. The tests of the method as it's run here weren't blind: the calculation, and our rules for which values count, were refined after results on those cases had been seen, though nothing was fitted to them."}, "values": {"host_band_gap_eV": 1.41, "stable_charges": null, "transition_levels": [{"charges": "+1/0", "above_valence_band_eV": null, "below_conduction_band_eV": null}, {"charges": "0/-1", "below_conduction_band_eV": 1.05}]}}, "DD-RSH-CAM": {"method": {"name": "DD-RSH-CAM supercell at one k-point, with the atoms relaxed from where r²SCAN+rVV10 left them after a search in PBEsol, and corrected for its size, with r²SCAN+rVV10's changes of energy in a larger supercell of 114 atoms at four k-points", "program": "Our DFT code, after the semilocal runs in VASP 6.6.1, with our own scripts for the search, the relaxations and the size correction", "known_error": "As it's run here, against 9 measured levels of interstitials (all in Si or Ge), this method was 0.23 eV off on average, or 20% of the gap (54% at worst), and mostly too high, where guessing mid-gap is 26% off. Any that it didn't find in the gap (2) count as at its edge. That missed our pass mark, since it lacked over a fifth of the levels. It gave no value for 1 more. The tests of the method as it's run here weren't blind: the calculation, and our rules for which values count, were refined after results on those cases had been seen, though nothing was fitted to them."}, "values": {"host_band_gap_eV": 1.38, "stable_charges": null, "transition_levels": [{"charges": "+1/0", "above_valence_band_eV": null, "below_conduction_band_eV": null}, {"charges": "0/-1", "above_valence_band_eV": 0.38, "below_conduction_band_eV": 1.01}]}}}, "formation_energy_from_the_elements_in_mid_gap": {"about": "The guest comes from its element at 0 K, and any atom that it replaces returns to its own, so no compound limits their chemical potentials. The Fermi level is in the middle of HSE06's gap, and each method has its own lowest charge there. The elements have r²SCAN's structures and magnetic orders in each method, but for weak moments and moves worth under 0.05 eV, and any change that r²SCAN found in a larger supercell is added in each. Unless it's noted otherwise, the r²SCAN and rev-vdW-DF2 values are VASP's, shifted by our DFT code's difference from it on single points in r²SCAN. The HSE06 value comes from the same code and supercells as its levels, with no dispersion forces. The rev-vdW-DF2 value comes from single points in VASP on r²SCAN's structures and spins, at each charge within 0.5 eV of the lowest in r²SCAN. HSE06's and rev-vdW-DF2's formation energies haven't been checked against measurements.", "r²SCAN+rVV10": {"program": "VASP, shifted towards our DFT code", "charge": -1, "energy_eV": 2.48}, "HSE06": {"no_value": "It isn't settled in this method."}, "rev-vdW-DF2": {"program": "VASP, shifted towards our DFT code", "charge": -1, "energy_eV": 2.37}, "agreement": {"on_the_sign": "they agree", "spread_eV": 0.11, "spread_as_percent_of_the_mean_size": 5}}, "explaining_quantities": {"about": "These are for the first supercell, and the charges that came out stable, except those whose energy is only an estimate. Each functional relaxes from the last one's structure, and stops once it's predicted to gain under 8 meV more (16 in r²SCAN, after its first step), so distances may be a few hundredths of an Å off its own minimum, or still the last one's. One k-point can split bonds that should be equal, by as much as 6% for a soft centre in a narrow gap, and so a splitting of that size doesn't show a real distortion. A guest's move off its site may be false too. Orbitals are Kohn–Sham ones at the supercell's one k-point, which misses the band edges, and count from that functional's own valence-band top with no correction for the cell's charge, so they aren't transition levels. The nearest atoms needn't all be bonded.", "host_band_edges_on_r²SCAN+rVV10's_structure_with_the_mean_potentials_aligned": {"r²SCAN+rVV10": {"valence_band_top_eV": 0.0, "conduction_band_bottom_eV": 0.98}, "HSE06": {"valence_band_top_eV": -0.24, "conduction_band_bottom_eV": 1.15}}, "host_static_permittivity_in_r²SCAN_principal_values": [6.8, 16.4, 16.4], "r²SCAN+rVV10": {"moments_and_shares": "within VASP's atomic spheres", "by_charge": {"+1": {"is_settled": false, "nearest_atoms_Å": {"Se": [2.09], "Mo": [2.28, 2.28, 2.46]}, "largest_move_of_a_host_atom_Å": 1.32, "the_cell's_moment_μB": 0, "highest_filled_orbital": {"eV": -0.28, "percent_on_the_guest": 0}, "lowest_empty_orbital": {"eV": 0.52, "percent_on_the_guest": 4}}, "-1": {"nearest_atoms_Å": {"Se": [2.06], "Mo": [2.34, 2.35, 2.35]}, "largest_move_of_a_host_atom_Å": 1.26, "the_cell's_moment_μB": 0, "highest_filled_orbital": {"eV": 0.09, "percent_on_the_guest": 1}, "lowest_empty_orbital": {"eV": 1.26, "percent_on_the_guest": 0}}}}, "HSE06": {"moments_and_shares": "Hirshfeld's and Voronoi's, in our DFT code", "by_charge": {"+1": {"is_settled": false, "nearest_atoms_Å": {"Se": [2.08], "Mo": [2.28, 2.28, 2.46]}, "largest_move_of_a_host_atom_Å": 1.32, "the_cell's_moment_μB": 0, "highest_filled_orbital": {"eV": -0.3, "percent_on_the_guest": 0}, "lowest_empty_orbital": {"eV": 0.96, "percent_on_the_guest": 5}}, "0": {"is_settled": false, "nearest_atoms_Å": {"Se": [2.09], "Mo": [2.32, 2.35, 2.35]}, "largest_move_of_a_host_atom_Å": 1.34, "the_cell's_moment_μB": 1, "moment_on_the_guest_μB": 0.03, "highest_filled_orbital": {"eV": -0.14, "percent_on_the_guest": 0}, "lowest_empty_orbital": {"eV": 0.6, "percent_on_the_guest": 4}}, "-1": {"is_settled": false, "nearest_atoms_Å": {"Se": [2.05], "Mo": [2.34, 2.35, 2.35]}, "largest_move_of_a_host_atom_Å": 1.27, "the_cell's_moment_μB": 0, "highest_filled_orbital": {"eV": 0.05, "percent_on_the_guest": 4}, "lowest_empty_orbital": {"eV": 1.71, "percent_on_the_guest": 0}}}}, "DD-RSH-CAM": {"moments_and_shares": "Hirshfeld's and Voronoi's, in our DFT code", "by_charge": {"+1": {"is_settled": false, "nearest_atoms_Å": {"Se": [2.08], "Mo": [2.28, 2.28, 2.46]}, "largest_move_of_a_host_atom_Å": 1.32, "the_cell's_moment_μB": 0, "highest_filled_orbital": {"eV": -0.28, "percent_on_the_guest": 0}, "lowest_empty_orbital": {"eV": 0.96, "percent_on_the_guest": 5}}, "0": {"is_settled": false, "nearest_atoms_Å": {"Se": [2.09], "Mo": [2.32, 2.35, 2.35]}, "largest_move_of_a_host_atom_Å": 1.34, "the_cell's_moment_μB": 1, "moment_on_the_guest_μB": 0.03, "highest_filled_orbital": {"eV": -0.12, "percent_on_the_guest": 0}, "lowest_empty_orbital": {"eV": 0.59, "percent_on_the_guest": 4}}, "-1": {"is_settled": false, "nearest_atoms_Å": {"Se": [2.06], "Mo": [2.34, 2.35, 2.35]}, "largest_move_of_a_host_atom_Å": 1.27, "the_cell's_moment_μB": 0, "highest_filled_orbital": {"eV": 0.07, "percent_on_the_guest": 4}, "lowest_empty_orbital": {"eV": 1.69, "percent_on_the_guest": 0}}}}}, "structure": {"host": {"relaxed_in": "r²SCAN+rVV10", "relaxed_by": "our DFT code", "cell": {"a": 3.305, "c": 13.093}, "sites": [["Mo", "2c", "1/3", "2/3", 0.25], ["Se", "4f", "1/3", "2/3", 0.6234]], "starting_structure": "a calculated one from the Materials Project"}, "defect_in_r²SCAN+rVV10": {"supercell_vectors_Å": [[9.916, 0.0, 0.0], [4.958, 8.588, 0.0], [0.0, 0.0, 13.093]], "the_16_nearest_atoms_from_the_guest_by_charge_Å": {"+1, not settled": [["Se", -0.01, 1.23, -1.69], ["Mo", -1.78, -0.69, 1.26], ["Mo", 1.77, -0.71, 1.25], ["Mo", 0.0, 2.25, 0.99], ["Se", 0.0, 0.35, 2.79], ["Se", -1.66, -2.49, -0.52], ["Se", 1.65, -2.51, -0.53], ["Se", 3.28, 0.34, -0.51], ["Se", -3.3, 0.33, -0.51], ["Mo", 0.0, -3.44, 1.16], ["Se", 1.74, 3.31, -0.54], ["Se", -1.75, 3.31, -0.56], ["Mo", -3.3, 2.25, 1.12], ["Mo", 3.3, 2.26, 1.12], ["Se", -1.67, -2.58, 2.87], ["Se", 1.66, -2.59, 2.88]], "-1": [["Se", 0.01, 0.01, -2.06], ["Mo", -1.72, -0.99, 1.24], ["Mo", 1.72, -0.99, 1.25], ["Mo", 0.0, 1.99, 1.25], ["Se", 0.0, 0.0, 2.87], ["Se", 3.25, -0.02, -0.52], ["Se", 1.61, 2.83, -0.52], ["Se", 1.64, -2.82, -0.52], ["Se", -1.65, -2.82, -0.52], ["Se", -3.27, -0.02, -0.52], ["Se", -1.62, 2.84, -0.52], ["Mo", 0.0, -3.8, 1.12], ["Mo", -3.3, 1.9, 1.12], ["Mo", 3.3, 1.91, 1.11], ["Se", 1.71, 2.89, 2.82], ["Se", 3.36, 0.03, 2.82]]}}}, "notes": {"on all the methods": ["Charges from +1 to −3 were calculated, in a supercell of 54 atoms whose images lie 9.9 Å apart. There, at one mean-value k-point, away from Γ, VASP relaxed 68 defect structures with PBEsol, and then, with r²SCAN+rVV10, the best at each charge that the defect held. A relaxation stops, often at its first step in the second functional, once it is predicted to gain under 4 meV more in the first or 8 meV in the second (16 after its first step), and that gain is counted. One that runs out of steps may have up to 50 meV left. The size correction (after Kumagai and Oba) uses a static permittivity of 6.8 to 16.4 by axis. That correction takes the crystal as uniform, and served for the search's comparisons of sites, structures and spins in PBEsol and r²SCAN+rVV10, and for relaxation energies. For the formation energies and levels it was then replaced, in each functional and supercell, by a like correction for a Gaussian charge in a stack of dielectric slabs, one for each layer, with 0.6 Å of vacuum between them and the same overall permittivities. That includes a dipole across the nearest gap between layers, whose size was matched to the far atoms' potentials. None of the tests against measurements used the slabs. Of the structures in PBEsol, 36 began from random places, at charges of +1, 0 and −1. Where PBEsol left other forms near the best there, the lowest few were relaxed in r²SCAN+rVV10 too. Last, six in PBEsol began from the best structure of a nearby charge. That stage found no clearly lower state that is counted.", "Each layer's mean position in its plane was held, since in a supercell one defect can make whole layers slide, as it couldn't in a large crystal.", "Only its likeliest places and some random ones were calculated, so a lower one may have been missed.", "A guest that takes a host atom's site, and leaves that atom between the others, can count as this defect too, but the search often misses such forms. The values aren't compared with those of the two as separate defects, which may cost less.", "Only the nearest neighbours are listed, so longer bonds may be left out.", "Every value leaves out spin–orbit coupling, which in r²SCAN+rVV10 hardly changes the host's gap.", "The host was relaxed with its symmetry kept. On a coarser k-mesh that both codes took, VASP's gap with the supercell's PAW files differs from our DFT code's in HSE06 by −0.001 eV (−0.1%), and in DD-RSH-CAM by +0.014 eV (+1.0%).", "DD-RSH-CAM's share of exact exchange comes from the electronic permittivity in r²SCAN, and wasn't made self-consistent. Fitted to the screening in the random-phase approximation on r²SCAN's bands, its inverse range is 1.35 Å⁻¹.", "The search can still miss a lower structure. In 91 settled defects of a random sample, twelve further random starting structures at each charge that they held lowered the least energy at some Fermi level by over 0.1 eV in 11, in r²SCAN's first supercell. The median of those falls was 0.4 eV (17% of the gap), and the largest 1.9 eV. Counting unstable charges too, 27 of 424 states fell by over 0.1 eV. This record's values include no such further random structures.", "To scale any error here, 0.1 eV is 7.2% of this crystal's gap in HSE06. The tests and other runs of ours that the methods' notes cite mostly used earlier builds of the programs."], "on r²SCAN+rVV10": ["Aligned by the mean electrostatic potential, HSE06's valence-band top lies 0.24 eV below r²SCAN+rVV10's, and its conduction-band bottom 0.18 eV above r²SCAN+rVV10's, whose gap is 0.98 eV with the supercell's settings. Unless it is said below, a deep level stays put while those edges move, so its depth changes by that edge's shift.", "With r²SCAN+rVV10, VASP also relaxed the states that are stable or nearly so in a larger supercell, of 114 atoms whose images lie 14.4 Å apart, and corrected them likewise. That changed their energies by −0.09 eV at +1, −0.08 eV at 0 and −0.11 eV at −1. In that cell they and the perfect crystal were last relaxed with four k-points in place of one, which by itself changed their energies by up to 0.01 eV, except that a state with a trapped or a widely spread carrier kept one, and takes that change from a state without it. The results include those changes, while the structures and the relaxation that follows a capture are the first cell's. Any other charge takes the change of the nearest one that was repeated. Counting from the valence-band top, the first cell alone gave (+1/0) at 0.23 eV; (0/−1) at 0.24 eV. Not all of that is settled. A still larger cell might move the formation energy by up to as much again, either way.", "At a charge of −1, it has 1 Se at 2.06 Å and 3 Mo at 2.34 Å, and one Se atom has moved 1.3 Å away from it, and two Se have formed a bond of 2.84 Å. At a charge of +1, it has 1 Se at 2.09 Å and 3 Mo at 2.28 to 2.46 Å, and one Se atom has moved 1.3 Å away from it, and two Se have formed a bond of 2.69 Å.", "From its element at 0 K, whatever else that would form, it costs 0.01 eV less.", "The following capture's numbers are only for information, and aren't settled, since the energy of one of its two charges isn't. At a charge of +1 the defect can capture an electron from the conduction-band bottom, which frees 1.16 eV. The atoms then move, by 9.5 amu^½ Å in mass-weighted distance, and give 0.78 eV to phonons, so the emission peaks at 0.37 eV. By the forces that set off that motion, the phonons' mean energy is 13 meV, and so the Huang–Rhys factor is 62. That makes the band 0.23 eV wide at half its height in the cold, and 0.48 eV at 300 K. The two states' parabolas cross 0.04 eV up, which is the classical barrier to capture without light. Any error in HSE06's gap passes into these energies. This capture is at the level (+1/0), 0.23 eV above the valence-band top and 1.16 eV below the conduction-band bottom. That isn't among the levels above, since the state at a charge of 0 misses being stable by 0.02 eV where it comes nearest. In that state, with one unpaired electron and 47% of the atoms' spin on one Se and one Mo, it has 1 Se at 2.09 Å and 3 Mo at 2.32 to 2.35 Å, and one Se atom has moved 1.3 Å away from it, and two Se have formed a bond of 2.75 Å.", "At a charge of +1, but for the move of the valence-band top to HSE06's, holes are bound hardly more deeply than in the perfect crystal, if at all, and may lie on the host. So that charge isn't counted. Whether a charge more positive than −1 is stable isn't known, since that turns on an energy that this method can't give.", "These numbers aren't settled, and are only for information. With the Fermi level at the valence-band top, the formation energy came out at 2.75 eV at a charge of +1 and 2.98 eV at 0. Counted from the valence-band top, the runs put the level (+1/−1) at 0.22 eV.", "With the Fermi level at the valence-band top, the formation energy is 6.76 eV at a charge of −2 and 8.50 eV at −3. By these runs those charges are never stable, and in a larger cell the defect may not keep them.", "The chemical potentials rest on energies at 0 K in r²SCAN+rVV10, by our DFT code, of the elements, the host and any competing phases, each relaxed within its symmetry and searched for lower magnetic states in small cells. Those phases were picked from lists of known and predicted crystals by earlier calculations and learned potentials' estimates, so one may have been missed. Unmeasured cells that seem to be only the host with a little of the guest weren't counted."], "on HSE06": ["Our DFT code then relaxed the perfect cell and five of the defect's structures in HSE06, on the same lattice but without dispersion forces. The perfect cell's atoms moved by up to 0.02 Å, which gained 0.16 eV, and the defect's structures were given the same moves beforehand. The valence-band top and the gap of 1.41 eV are HSE06's by our DFT code for the crystal's own cell, whose atoms were relaxed likewise, but on a k-mesh and with its symmetry kept. That widened the gap by 0.02 eV.", "The study in r²SCAN has these doubts. At a charge of +1, but for the move of the valence-band top to HSE06's, holes are bound hardly more deeply than in the perfect crystal, if at all, and may lie on the host. So that charge isn't counted. Whether a charge more positive than −1 is stable isn't known, since that turns on an energy that this method can't give. The hybrid started only from its structures, so a level beside a charge of +1 isn't settled here either.", "At each structure's end our DFT code searched for a lower electronic state, with the net spin free. The atoms were held in that search, so it can miss a state that is lower only once they have moved. For the states that count it found none more than 0.03 eV lower.", "With r²SCAN+rVV10, VASP also relaxed the states that are stable or nearly so in a larger supercell, of 114 atoms whose images lie 14.4 Å apart, and corrected them likewise. That changed their energies by −0.09 eV at +1, −0.08 eV at 0 and −0.11 eV at −1. In that cell they and the perfect crystal were last relaxed with four k-points in place of one, which by itself changed their energies by up to 0.01 eV, except that a state with a trapped or a widely spread carrier kept one, and takes that change from a state without it. HSE06 wasn't run in that cell, and its energies at those charges are given the same changes. Any other charge takes the change of the nearest one that was repeated.", "Counting from the valence-band top, the study from r²SCAN+rVV10's energies, in HSE06's gap of 1.39 eV on r²SCAN's structure, has (+1/−1) at 0.22 eV. Not all of that study's levels are settled.", "At a charge of −1, it has 1 Se at 2.05 Å and 3 Mo at 2.35 Å, and one Se atom has moved 1.3 Å away from it, and two Se have formed a bond of 2.85 Å. At a charge of 0, with one unpaired electron and 37% of the atoms' spin on one Se, it has 1 Se at 2.09 Å and 3 Mo at 2.32 to 2.35 Å, and one Se atom has moved 1.3 Å away from it, and two Se have formed a bond of 2.76 Å. At a charge of +1, it has 1 Se at 2.08 Å and 3 Mo at 2.28 to 2.46 Å, and one Se atom has moved 1.3 Å away from it, and two Se have formed a bond of 2.72 Å.", "The defect's own relaxation in HSE06 gained 0.01 eV at +1, 0.01 eV at 0, 0.01 eV at −1, 0.01 eV at −2 and 0.02 eV at −3.", "The atoms then move, by 2.7 amu^½ Å in mass-weighted distance, and give 0.09 eV to phonons, so the emission peaks at 0.96 eV. By the forces that set off that motion, the phonons' mean energy is 30 meV, and so the Huang–Rhys factor is 3.0. That makes the band 0.12 eV wide at half its height in the cold, and 0.17 eV at 300 K. The two states' parabolas cross 2.5 eV up, which is the classical barrier to capture without light. Any error in HSE06's gap passes into these energies. Stiff modes rule the phonons' mean energy, so the Huang–Rhys factor is a lower bound. This hybrid's light, as it's calculated here, wasn't checked against measurement. This capture's relaxation rests on one k-point in the first supercell, and has no usable check on more. ", "The search can miss holes that are trapped on separate anions, and the hybrid was given a further start for them only where its notes say so, on one choice of atoms. So a state with several holes may lie lower than any here, by some tenths of an eV or more, which would move or add levels on the valence band's side."], "on DD-RSH-CAM": ["Our DFT code then relaxed the perfect cell and five of the defect's structures in DD-RSH-CAM, on the same lattice but without dispersion forces. The perfect cell's atoms moved by up to 0.02 Å, which gained 0.14 eV, and the defect's structures were given the same moves beforehand. The valence-band top and the gap of 1.38 eV are DD-RSH-CAM's by our DFT code for the crystal's own cell, whose atoms were relaxed likewise, but on a k-mesh and with its symmetry kept. That widened the gap by 0.02 eV. DD-RSH-CAM's share of exact exchange falls from 100% at short range to 8% at long range, which is the inverse of the crystal's electronic permittivity, and is half way between at 0.4 Å. Where a band edge is made of d levels whose shell isn't full, DD-RSH-CAM's gap can be far too wide: by 1 to 3 eV in the monoxides from MnO to NiO (Liu et al., 2020, J. Phys.: Condens. Matter 32, 015502). In our tests it is 0.7 eV too wide in TiO₂, whose shell is empty, and in LiCoO₂, whose cobalt has no moment, it is 6.5 eV where HSE06 gives 4.2.", "The study in r²SCAN has these doubts. At a charge of +1, but for the move of the valence-band top to HSE06's, holes are bound hardly more deeply than in the perfect crystal, if at all, and may lie on the host. So that charge isn't counted. Whether a charge more positive than −1 is stable isn't known, since that turns on an energy that this method can't give. The hybrid started only from its structures, so a level beside a charge of +1 isn't settled here either.", "At each structure's end our DFT code searched for a lower electronic state, with the net spin free. The atoms were held in that search, so it can miss a state that is lower only once they have moved. At a charge of −3 that search didn't finish.", "With r²SCAN+rVV10, VASP also relaxed the states that are stable or nearly so in a larger supercell, of 114 atoms whose images lie 14.4 Å apart, and corrected them likewise. That changed their energies by −0.09 eV at +1, −0.08 eV at 0 and −0.11 eV at −1. In that cell they and the perfect crystal were last relaxed with four k-points in place of one, which by itself changed their energies by up to 0.01 eV, except that a state with a trapped or a widely spread carrier kept one, and takes that change from a state without it. DD-RSH-CAM wasn't run in that cell, and its energies at those charges are given the same changes. Any other charge takes the change of the nearest one that was repeated.", "Counting from the valence-band top, the study from r²SCAN+rVV10's energies, in HSE06's gap of 1.4 eV, has (+1/−1) at 0.22 eV. That puts (+1/−1) 1.17 eV below HSE06's conduction-band bottom. Not all of that study's levels are settled.", "At a charge of −1, it has 1 Se at 2.06 Å and 3 Mo at 2.35 Å, and one Se atom has moved 1.3 Å away from it, and two Se have formed a bond of 2.85 Å. At a charge of 0, with one unpaired electron and 34% of the atoms' spin on one Se, it has 1 Se at 2.09 Å and 3 Mo at 2.32 to 2.35 Å, and one Se atom has moved 1.3 Å away from it, and two Se have formed a bond of 2.76 Å. At a charge of +1, it has 1 Se at 2.08 Å and 3 Mo at 2.28 to 2.46 Å, and one Se atom has moved 1.3 Å away from it, and two Se have formed a bond of 2.71 Å.", "The defect's own relaxation in DD-RSH-CAM gained 0.01 eV at +1, 0.01 eV at 0, 0.01 eV at −1, 0.01 eV at −2 and 0.01 eV at −3.", "The atoms then move, by 2.6 amu^½ Å in mass-weighted distance, and give 0.09 eV to phonons, so the emission peaks at 0.92 eV. By the forces that set off that motion, the phonons' mean energy is 29 meV, and so the Huang–Rhys factor is 3.0. That makes the band 0.12 eV wide at half its height in the cold, and 0.16 eV at 300 K. The two states' parabolas cross 2.5 eV up, which is the classical barrier to capture without light. Any error in DD-RSH-CAM's gap passes into these energies. Stiff modes rule the phonons' mean energy, so the Huang–Rhys factor is a lower bound. This hybrid's light, as it's calculated here, wasn't checked against measurement. This capture's relaxation rests on one k-point in the first supercell, and has no usable check on more. ", "The search can miss holes that are trapped on separate anions, and the hybrid was given a further start for them only where its notes say so, on one choice of atoms. So a state with several holes may lie lower than any here, by some tenths of an eV or more, which would move or add levels on the valence band's side."]}, "run_times": ["HSE06 single point, with a search for lower states, in our DFT code, 2 runs (54 to 55 atoms): 131 to 351 s each on 8 vCPUs (AMD EPYC).", "HSE06 relaxation, with a search for lower states, in our DFT code, 6 runs (54 to 55 atoms): 194 to 2,952 s each on 8 vCPUs (AMD EPYC, Intel Xeon).", "HSE06 band edges of the host in our DFT code (6 atoms): 7 s on 16 vCPUs (AMD EPYC).", "HSE06 relaxation of the host's own cell in our DFT code (6 atoms): 10 s on 8 vCPUs (AMD EPYC).", "HSE06 band edges of the host in our DFT code (6 atoms): 25 s on 8 vCPUs (Intel Xeon).", "DD-RSH-CAM single point, with a search for lower states, in our DFT code, 2 runs (54 to 55 atoms): 229 to 367 s each on 8 vCPUs (AMD EPYC).", "DD-RSH-CAM relaxation, with a search for lower states, in our DFT code, 6 runs (54 to 55 atoms): 278 to 5,307 s each on 8 vCPUs (AMD EPYC, Intel Xeon).", "DD-RSH-CAM band edges of the host in our DFT code (6 atoms): 7 s on 16 vCPUs (AMD EPYC).", "DD-RSH-CAM relaxation of the host's own cell in our DFT code (6 atoms): 13 s on 8 vCPUs (AMD EPYC).", "DD-RSH-CAM band edges of the host in our DFT code (6 atoms): 30 s on 8 vCPUs (Intel Xeon).", "HSE06 single point of a reference in our DFT code (4 atoms): 9 s on 8 vCPUs (AMD EPYC).", "r²SCAN+rVV10 single point, with a search for lower states, in our DFT code, 3 runs (54 to 55 atoms): 124 to 198 s each on 8 vCPUs (AMD EPYC, Intel Xeon).", "r²SCAN+rVV10 single point of a reference in our DFT code (4 atoms): 10 s on 8 vCPUs (Intel Xeon)."]}